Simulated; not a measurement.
{"formula": "K2NiCl5", "space_group": "I4mm", "property": "effective masses", "method": {"name": "r²SCAN+U+rVV10 without spin–orbit coupling or phonons, as the bare bands' conductivity masses, averaged over each edge's carriers at 300 K", "program": "The DFT code and BoltzTraP2 26.3.1", "known_error": "We have no test on magnets, whose masses depend strongly on the functional and the U."}, "notes": ["A carrier's mass is the harmonic mean over directions.", "The distance to the next band is the least at one k-point, among the states within 0.1 eV of the edge.", "A density-of-states mass is that of one band with both spins which would hold as many carriers.", "The moments are held in their order, which a real crystal may have lost at 300 K. Another order, even of nearly the same energy, can halve or double a heavy mass.", "These masses can depend strongly on the U, and with the same U two codes differed by a quarter in one of our tests. Real carriers in such a crystal may hop as small polarons, which are left out.", "Coordinates of k are in the reciprocal axes of the conventional cell.", "The remaining notes are on the crystal's structure and ground state.", "In our tests on five chlorides and bromides, the gap in r²SCAN with a U was up to 1.5 eV too narrow.", "r²SCAN+U+rVV10 can choose the wrong magnetic order, or give one to a crystal that really has none."], "caution": "Some of these results are doubtful; see the notes after them.", "structure": {"cell": {"a": 6.984, "c": 8.663}, "sites": [["K", "4b", 0, 0.5, 0], ["Ni", "2a", 0, 0, 0.2201], ["Cl", "2a", 0, 0, 0.9573], ["Cl", "8c", 0.2243, 0.2243, 0.254]], "relaxed_in": "r²SCAN+U+rVV10 (U = 2.4 eV on Ni)", "starting_structure": "a calculated one from the Alexandria database"}, "values": {"electron_mass_mₑ": 2.7, "electron_masses_by_direction_mₑ": {"in the ab plane": 1.9, "along c": 39}, "electron_density_of_states_mass_mₑ": 3.3, "effective_density_of_conduction_states_at_300_K_per_cm3": 1.5e+20, "conduction_bottom_at": "zone-boundary point k = (0.5, 0.5, 0.5)", "distance_to_the_next_conduction_band_of_its_spin_eV": 4.99, "distance_to_the_conduction_bottom_of_the_other_spin_eV": 1.47, "hole_mass_mₑ": 1.6, "hole_masses_by_direction_mₑ": {"in the ab plane": 1.6, "along c": 1.6}, "hole_density_of_states_mass_mₑ": 4.8, "effective_density_of_valence_states_at_300_K_per_cm3": 2.6e+20, "valence_top_at": "zone-boundary point k = (0.5, 0, 0.5)", "distance_to_the_next_valence_band_of_its_spin_eV": 0.0, "distance_to_the_valence_top_of_the_other_spin_eV": 0.13}, "ground_state": {"method": "r²SCAN+U+rVV10", "program": "dft", "energy_above_hull_meV_per_atom": 88, "magnetic_order": "ferromagnetic"}, "notes_on_the_results": {"notes": ["The gap of these bands, 0.52 eV, is well under HSE06's, 1.36, but HSE06 can overstate the gaps of such compounds, so either may be the nearer.", "The real crystal may be a metal, without these band edges.", "The remaining notes are on the crystal's structure and ground state.", "Another structure of this formula, one from Alexandria in space group P4/mmm, lies 10 meV per atom below the crystal."]}, "run_times": {"this_property": ["r²SCAN+U+rVV10 single point with band energies, 6 runs (8 atoms, 256 k-points, spin-polarised): from 19 s (bands at 40 k-points) to 50 s (bands at 320 k-points) on 16 vCPUs (Intel Xeon), summing to 3.5 min.", "BoltzTraP2, band interpolation and Boltzmann transport (8 atoms, 8 bands, 566 irreducible k-points): 19 s on 4 vCPUs (Intel Xeon).", "Together these used 57 vCPU-minutes."]}}